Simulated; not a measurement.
{"formula": "Ba3P6O6N8", "space_group": "P-3", "property": "point defect", "of": {"defect": "Sm on Ba's site", "site": ["Ba", "1a", 0, 0, 0]}, "method": {"name": "r²SCAN supercell at one k-point, searched from several starting structures in PBEsol, relaxed in VASP, given its energies by single points in our DFT code, corrected for its size, and set against HSE06's band edges, with the 4f electrons of Sm held in the core, as many as Sm³⁺ has", "program": "VASP 6.6.1 for the supercells' structures, with our DFT code for their energies, our DFT code for the band edges and the permittivity, and pydefect 0.10.1 for the correction", "known_error": "This sort of defect wasn't checked systematically, but donors' levels deeper than 0.1 eV were 0.4 eV from measured ones on average, and anion vacancies' 0.6 eV; any level at which the 4f shell of Sm gains or loses an electron is missing, and so is any charge that needs one; formation energies were 0.5 eV off for Schottky and Frenkel pairs, nearly all in halides, and a like calculation of neutral oxygen vacancies was 0.8 eV off. All those tests but the oxygen vacancies' had VASP's energies for the supercells, and not our DFT code's. The cells weren't relaxed again in our DFT code, which would usually change the energies only slightly."}, "notes": ["The 4f electrons of Sm are held in the core, so any band edge, level or trapping that they would bring is left out.", "This Sm has its usual valence at a charge of +1, so at −1 and −3 the last electrons may be trapped on the host's atoms beside it. Only the nearest neighbours are listed, so longer bonds may be left out. HSE06 often makes so wide a gap too narrow, by a few tenths of an eV or, in the widest, by over 2 eV, so levels may lie further from one edge or both than is given, and one just inside the true gap may be missed. The edges' error also passes into the formation energies of charged states, and of those with a shallow or localised carrier.", "The remaining notes are on the crystal's structure and ground state.", "The gap in r²SCAN is typically 20 to 30% too narrow, by our tests."], "values": {"host_band_gap_eV": 6.03, "stable_charges": [1, -1, -3], "transition_levels": [{"charges": "+1/-1", "above_valence_band_eV": 3.49, "below_conduction_band_eV": 2.54}, {"charges": "-1/-3", "above_valence_band_eV": 4.13, "below_conduction_band_eV": 1.89}], "formation_energy_with_fermi_level_at_valence_band_top_eV": {"+1": -1.08, "0": 2.96, "-1": 5.89, "-2": 10.95, "-3": null}, "formation_energy_with_fermi_level_in_mid_gap_eV": 1.93, "growth_for_these_energies": {"chemical_potentials_from_elements_at_0_K_eV": {"Sm": -4.23, "Ba": -3.38}, "in_equilibrium_with": ["solid Ba₃P₁₄ from the Materials Project", "solid BaP₁₀ from the Materials Project", "solid Ba₃(PO₄)₂ from the Materials Project", "solid SmPO₄ from the Materials Project"]}}, "structure": {"cell": {"a": 7.419, "c": 6.333}, "sites": [["Ba", "1a", 0, 0, 0], ["Ba", "2d", "1/3", "2/3", 0.1146], ["P", "6g", 0.1763, 0.4002, 0.6027], ["O", "6g", 0.0772, 0.3679, 0.8211], ["N", "2d", "1/3", "2/3", 0.5724], ["N", "6g", 0.0229, 0.3283, 0.4019]], "relaxed_in": "r²SCAN", "starting_structure": "a measured one from the Crystallography Open Database"}, "ground_state": {"method": "r²SCAN", "program": "our DFT code", "energy_above_hull_meV_per_atom": 0, "magnetic_order": "none"}, "notes_on_the_results": {"notes": ["Charges from +1 to −3 were calculated, in a supercell of 69 atoms whose images lie 9.8 Å apart. There, at one mean-value k-point, away from Γ, VASP relaxed 19 defect structures with PBEsol, and then, with r²SCAN, the best at each charge that the defect held. A relaxation stops, often at its first step in the second functional, once it is predicted to gain under 4 meV more in the first or 8 meV in the second, and that gain is counted. One that runs out of steps may have up to 50 meV left. The size correction (after Kumagai and Oba) uses a static permittivity of 9.9 to 11.0 by axis. Of two sites it is on the one that is lowest at a charge of +1, by 0.36 eV in PBEsol. Its other charges were started only there, and on another site its levels may differ.", "Aligned by the mean electrostatic potential, HSE06's valence-band top lies 0.64 eV below r²SCAN's, and its conduction-band bottom 0.28 eV above r²SCAN's, whose gap is 5.11 eV with the supercell's settings. Unless it is said below, a deep level stays put while those edges move, so its depth changes by that edge's shift.", "The formation energies and levels are from single points in our DFT code with r²SCAN, at the same k-point, on the structures that VASP relaxed: the perfect cell's and the defect's at charges of +1, 0, −1, −2 and −3. The elements' energies are our DFT code's too, as the chemical potentials are. The structures, the spins and the orbitals that decide which states count are VASP's. So are r²SCAN's own gap and band edges above. Our DFT code holds the 4f electrons of Sm in the core too, with an f projector that was set by agreement with VASP.", "The level (+1/−1) takes more than one electron at once (negative U), and there the charge 0 lies 0.55 eV higher. The level (−1/−3) takes more than one electron at once (negative U), and there the charge −2 lies 0.93 eV higher.", "At a charge of +1, it has 6 O at 2.48 Å, where Ba had 6 O at 2.74 Å. At a charge of −1, it has 6 O at 2.40 to 2.64 Å and 1 P at 2.74 Å, where Ba had 6 O at 2.74 Å, and one P atom has moved 1.2 Å towards the defect's site. At a charge of −3, it has 6 O at 2.41 to 2.63 Å and 2 P at 2.79 Å, where Ba had 6 O at 2.74 Å, and 2 P atoms have moved 1.2 Å towards the defect's site.", "By these energies the crystal can't form from N₂ and O₂ at 1000 K and 1 bar (−1.03 eV for N and −1.10 eV for O), so the growth that needs the least of those gases is taken, whether or not it is the best.", "Where this defect's charge is −1, −2 or −3, an atom has left its site, or a carrier lies some way off, so the defect has no clear centre. The size correction's point charge is then put at whichever of several places, among the defect's parts, makes the correction largest. One point charge describes so extended a defect only roughly, so those energies and their levels are less sure.", "With the Fermi level less than 1.08 eV above the valence-band top, or near enough to the conduction-band bottom, its energy is below zero, so it would form until it had pushed the Fermi level back.", "At one or more charges, the potentials at the distant atoms, on which the correction for the supercell's size is aligned, disagree among themselves. So that correction is unusually uncertain there, and the values that it's likeliest to spoil aren't given."]}, "run_times": {"this_property": ["Our DFT code, r²SCAN single point (23 atoms, 36 k-points): 11 s on 4 vCPUs (AMD EPYC).", "Our DFT code, HSE06 single point with band energies (23 atoms, 18 k-points, bands at 2 k-points): 61 s on 16 vCPUs (AMD EPYC).", "Our DFT code, r²SCAN single point with band energies (23 atoms, 80 k-points, bands at 4 k-points): 15 s on 4 vCPUs (AMD EPYC).", "Our DFT code, r²SCAN DFPT Γ-point phonons, permittivity and Born charges with their ground state (23 atoms, 36 k-points, further k-points of its own for the field's response): 33 s on 16 vCPUs (AMD EPYC).", "pydefect, finite-size charge corrections, 20 runs: 3 s each on 4 vCPUs (AMD EPYC), summing to 60 s.", "Our DFT code, r²SCAN single point, 5 runs (69 atoms, 1 k-point): from 17 s (charged cell) to 40 s (spin-polarised) on 16 vCPUs (Intel Xeon), summing to 2.1 min.", "Our DFT code, r²SCAN single point (69 atoms, 1 k-point): 36 s on 4 vCPUs (Intel Xeon).", "Its runs, timed or not, include those on the perfect crystal, and any on an element, but not those behind its hull of competing phases."]}}